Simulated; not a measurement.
{"formula": "Sm2O3", "space_group": "C2/m", "property": "relaxed structure and ground state", "method": {"name": "r²SCAN+rVV10", "program": "our DFT code", "in_general": "The crystal is relaxed with density functional theory in our DFT code, a plane-wave PAW code, using r²SCAN+rVV10, with spin. That is r²SCAN, a meta-GGA functional, with the nonlocal rVV10 term for dispersion forces. DFT starts from a learned potential's guess (PET-MAD or PET-OMat) where that lies near the starting structure, and from the starting structure too where the guess goes far. A few collinear magnetic orders are tried wherever a moment survives, and the relaxation keeps the starting symmetry unless such an order lowers it. All this is at 0 K, for perfectly ordered crystals, without zero-point energy, spin–orbit coupling or a Hubbard U.", "caveats": ["Holding 4f in the core leaves false steps in formation energy. Beyond La's own error against measurement, our sesquioxides in plain r²SCAN are bound too weakly by 0.4 eV for each Pr, 0.25 for Nd and 0.1 for Sm, and too strongly by up to 0.1 for Tb to Er and 0.2 for Tm.", "The steps are smaller in alloys. The energy above competing phases mostly cancels these steps. A frozen 4f shell overstates the lanthanides' contraction. In our r²SCAN tests against measured cells, insulators' volumes were typically 2% too large with Pr or Nd and 1 to 2% too small with Dy to Tm, against 0.5% too large with Y, La or Lu.", "Our PAW files hold the 4f electrons of Sm in the core, as those of a trivalent ion, so its 4f moments and levels are left out unless a method treats that shell by name."]}, "notes": ["Sm is calculated as trivalent, with its 4f electrons held in the core, so their moment and levels are left out. Its PAW file is pslibrary's, regenerated by Quantum ESPRESSO 7.5's atomic code with an added f projector that was set by agreement with VASP.", "Holding 4f in the core leaves false steps in formation energy. Beyond La's own error against measurement, our sesquioxides in plain r²SCAN are bound too weakly by 0.4 eV for each Pr, 0.25 for Nd and 0.1 for Sm, and too strongly by up to 0.1 for Tb to Er and 0.2 for Tm. Gd's and Lu's, with 4f in the valence, are 0.15 and 0.2 too weak on that scale. The steps are smaller in alloys. The energy above competing phases mostly cancels these steps. A frozen 4f shell overstates the lanthanides' contraction. In our r²SCAN tests against measured cells, insulators' volumes were typically 2% too large with Pr or Nd and 1 to 2% too small with Dy to Tm, against 0.5% too large with Y, La or Lu."], "values": {"volume_Å3_per_atom": 14.8, "density_g_per_cm3": 7.83, "band_gap_eV": 4.27, "least_direct_gap_eV": 4.39, "magnetic_order_without_4f_moments": "none"}, "structure": {"cell": {"a": 14.137, "b": 3.609, "c": 8.827, "beta": 99.72}, "sites": [["Sm", "4i", 0.1349, 0, 0.4878], ["Sm", "4i", 0.1898, 0, 0.1377], ["Sm", "4i", 0.4658, 0, 0.1886], ["O", "2a", 0, 0, 0], ["O", "4i", 0.0265, 0, 0.6555], ["O", "4i", 0.2972, 0, 0.373], ["O", "4i", 0.3248, 0, 0.0274], ["O", "4i", 0.3708, 0, 0.7144]], "relaxed_in": "r²SCAN+rVV10", "starting_structure": "a measured one from the Crystallography Open Database", "before_relaxation": {"space_group": "C2/m", "cell": {"a": 14.197, "b": 3.627, "c": 8.856, "beta": 99.99}, "sites": [["Sm", "4i", 0.1346, 0, 0.49], ["Sm", "4i", 0.19, 0, 0.1378], ["Sm", "4i", 0.4663, 0, 0.1879], ["O", "2a", 0, 0, 0], ["O", "4i", 0.0259, 0, 0.6562], ["O", "4i", 0.2984, 0, 0.3738], ["O", "4i", 0.325, 0, 0.0265], ["O", "4i", 0.3711, 0, 0.7136]]}}, "measured": ["Measured at an unlisted temperature: a = 14.197 Å, b = 3.627 Å, c = 8.856 Å and β = 99.99° (Schleid and Meyer, Journal of the Less-Common Metals 149, 73, 1989; COD 1530724). The relaxed volume is 1.2% smaller. In the measured cell, the relaxed fractional coordinates put every atom within 0.03 Å of its measured place."], "notes_on_the_results": {"notes": ["Relaxed Sm₂O₃: space group C2/m, 15 atoms in the primitive cell, 14.80 Å³ per atom, 7.83 g/cm³", "Neighbours: Sm1 and Sm2 have 7 O at 2.28 to 2.75 Å. Sm3 has 7 O (6 at 2.24 to 2.56 and 1 at 3.10 Å). O1 has 6 Sm (4 at 2.56 and 2 at 2.75 Å). O2 and O4 have 4 Sm at 2.24 to 2.41 Å. O3 has 5 Sm (3 at 2.30 to 2.36, 1 at 2.66 and 1 at 3.10 Å). O5 has 5 Sm (1 at 2.32, 2 at 2.46 and 2 at 2.53 Å). The shortest Sm–Sm distance is 3.31 Å.", "Formation energy: −3.778 eV per atom, from rhombohedral Sm (space group R-3m) and O₂ molecules.", "Magnetism: no moments survive from a start with parallel spins. Sm's 4f moment is left out, since its 4f electrons are held in the core.", "Band gap (r²SCAN+rVV10): 4.27 eV, indirect, from a point near k = (0, 0.53, 0) to the zone-boundary point k = (1, 0, 0). The least direct gap is 4.39 eV, at a point near k = (0.88, 0, −0.06). Here k is in the reciprocal axes of the conventional cell."]}, "run_times": {"this_calculation": ["Our DFT code, r²SCAN+rVV10 single point, 2 runs (15 atoms): 6 s (200 k-points) and 9 s (60 k-points, spin-polarised) on 16 vCPUs (AMD EPYC).", "Our DFT code, r²SCAN+rVV10 relaxation (15 atoms, 60 k-points, 7 steps): 17 s on 16 vCPUs (AMD EPYC).", "Our DFT code, r²SCAN+rVV10 single point with band energies, 2 runs (15 atoms, 60 k-points): 4 s (bands at 32 k-points) and 6 s (bands at 88 k-points) on 16 vCPUs (AMD EPYC).", "Our DFT code, r²SCAN+rVV10 single point with band energies (15 atoms, 60 k-points, bands at 11 k-points): 15 s on 4 vCPUs (AMD EPYC).", "Together these used 12 vCPU-minutes."]}}